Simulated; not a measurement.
{"formula": "RbSrRu2O8", "space_group": "C2/m", "property": "Mössbauer parameters", "of": {"nucleus": "99Ru"}, "method": {"name": "r²SCAN", "program": "dft", "known_error": "In our tests its isomer shifts missed 11 measured ones by 0.06 mm/s on average, of a range of 1.9."}, "notes": ["The parameters are for atoms at rest. Velocities are for the γ ray of 89.4 keV. The coupling is eQVzz, for the excited level's tabulated quadrupole moment Q of +231 mb (Stone, IAEA, INDC(NDS)-0833, 2021).", "The hyperfine field rests on the calculated magnetic order, leaves out its orbital and dipolar parts, which can be as large, and isn't given as a value. In our tests on two oxides, with parallel spins, it was 0.9 and 2.9 times the measured one.", "The isomer shift is against Ru metal, from the density at the nucleus by a straight line that is fitted to the measured shifts of 11 sites. Four of those are complex ions, which we calculated in salts of our own choice. We haven't compared this nucleus's calculated couplings with measured ones.", "The gradients are those of the magnetic state, whose order, uneven filling of the orbitals or slight distortion can give a site a gradient or an asymmetry that the structure's symmetry forbids.", "The gradient at Ru depends on how its open d shell is filled, which spin–orbit coupling, left out here, can change. In our tests on four salts of Fe with nearly degenerate d orbitals, the splittings were mostly 1.6 to 3 times too large.", "The remaining notes are on the crystal's structure and ground state.", "Without a U, r²SCAN can turn an insulating oxide or halide with moments into a metal.", "r²SCAN can give a metal moments that are too large, or that the real one lacks, and can choose the wrong order."], "caution": "The crystal's structure or ground state is in some doubt; see the notes after the results.", "structure": {"cell": {"a": 8.408, "b": 6.072, "c": 8.827, "beta": 94.67}, "sites": [["Rb", "2a", 0, 0, 0], ["Sr", "2c", 0, 0, 0.5], ["Ru", "4i", 0.417, 0, 0.7301], ["O", "4i", 0.2963, 0, 0.5586], ["O", "4i", 0.324, 0, 0.897], ["O", "8j", -0.0303, 0.258, 0.2755]], "relaxed_in": "r²SCAN", "starting_structure": "a calculated one from the Alexandria database"}, "values": {"sites": {"Ru": {"isomer_shift_mm_per_s": 0.61, "quadrupole_coupling_mm_per_s": -0.22, "Vzz_1e21_V_per_m2": -2.9, "asymmetry": 0.01, "Vzz_axis": "at 64° to its shortest bond (to O)", "contact_hyperfine_field_T": null}}}, "ground_state": {"method": "r²SCAN", "program": "dft", "energy_above_hull_meV_per_atom": 69, "magnetic_order": "ferromagnetic", "kind_of_order_is_decided_in_this_method": false}, "notes_on_the_results": {"notes": ["At Ru the calculation gives a contact hyperfine field of −19.9 T, counted as positive along the crystal's net spin moment.", "By Löwdin's projections, Ru's d orbitals hold 5.91 electrons, and dxy + dx²−y² − (dxz + dyz)/2 − dz² is −0.17, with z along the axis of Vzz. These counts move charge from anions to cations, so they compare only between sites with like neighbours, and to about 0.03 electron. A positive imbalance makes Vzz more positive, but uneven p orbitals, which aren't counted, often outweigh it.", "The remaining notes are on the crystal's structure and ground state.", "The crystal's relaxation moved far from the starting structure.", "The magnetic order is undecided, since the lowest states are too close to rank with confidence.", "The ground state's Fermi level lies about 0.2 eV below a gap of about 0.5 eV, with 1 hole between them for every 12 atoms.", "The ground state leaves out spin–orbit coupling, which is strong on Ru, and can change or remove the moments, and with them the order and any gap."]}, "run_times": {"this_property": ["r²SCAN single point with electric field gradients, 2 runs (12 atoms, spin-polarised): 50 s (384 k-points) and 79 s (864 k-points) on 16 vCPUs (Intel Xeon).", "r²SCAN single point (12 atoms, 512 k-points, spin-polarised): 47 s on 16 vCPUs (Intel Xeon).", "Together these used 47 vCPU-minutes."]}}